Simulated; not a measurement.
{"formula": "BeSiAsP", "space_group": "I2_12_12_1", "property": "point defect", "of": {"defect": "Be on Si's site"}, "method": {"name": "r²SCAN supercell at one k-point, searched from several starting structures in PBEsol, corrected for its size, and set against HSE06's band edges", "program": "VASP 6.6.1, with our DFT code for the band edges and the permittivity, and pydefect 0.10.1 for the correction"}, "notes": ["Charges from 0 to −2 were calculated, in a supercell of 48 atoms whose images lie 9.8 Å apart. There, at one mean-value k-point, away from Γ, VASP relaxed nine defect structures with PBEsol, and then, with r²SCAN, the best at each charge that the defect held. A relaxation stops, often at its first step in the second functional, once it is predicted to gain under 4 meV more in the first or 8 meV in the second, and that gain is counted. One that runs out of steps may have up to 50 meV left. The size correction (after Kumagai and Oba) uses a static permittivity of 10.1 to 10.5 by axis.", "Only the nearest neighbours are listed, so longer bonds may be left out.", "The remaining notes are on the crystal's structure and ground state.", "The gap in r²SCAN is typically 20 to 30% too narrow, by our tests."], "caution": "Some of these results are doubtful; see the notes after them.", "structure": {"cell": {"a": 5.221, "b": 5.233, "c": 10.416}, "sites": [["Be", "4c", 0, 0.25, 0.119], ["Si", "4c", 0, 0.25, 0.6213], ["As", "4a", 0.7692, 0, 0.25], ["P", "4b", 0.25, 0.0107, 0]], "relaxed_in": "r²SCAN", "starting_structure": "a calculated one from the Open Quantum Materials Database"}, "values": {"host_band_gap_eV": 1.53, "stable_charges": [0, -1, -2], "further_charges_may_be_stable": true, "transition_levels": [{"charges": "0/-1", "above_valence_band_eV": null, "below_conduction_band_eV": null}, {"charges": "-1/-2", "above_valence_band_eV": 0.64, "below_conduction_band_eV": 0.89}], "formation_energy_with_fermi_level_at_valence_band_top_eV": {"0": null, "-1": 1.78, "-2": 2.42}, "formation_energy_with_fermi_level_in_mid_gap_eV": 0.89, "growth_for_these_energies": {"favours_the_defect": "most", "chemical_potentials_from_elements_at_0_K_eV": {"Be": -0.16, "Si": -0.47}, "in_equilibrium_with": ["the phases into which the crystal would decompose, in its place", "solid BeSiAs₂ from the Materials Project", "solid BeSiP₂ from the Materials Project", "solid BeAs₂ (structure by analogy)", "solid Be₃P₂ (structure by analogy)"]}, "opposite_growth": {"chemical_potentials_from_elements_at_0_K_eV": {"Be": -0.69, "Si": 0.0}, "in_equilibrium_with": ["the phases into which the crystal would decompose, in its place", "solid BeSiAs₂ from the Materials Project", "solid SiAs (structure by analogy)"], "adds_to_formation_energy_eV": 1.0}, "unpaired_electrons": {"-1": 1, "-2": 0}}, "ground_state": {"method": "r²SCAN", "program": "our DFT code", "energy_above_hull_meV_per_atom": 8, "magnetic_order": "none"}, "notes_on_the_results": {"notes": ["Aligned by the mean electrostatic potential, HSE06's valence-band top lies 0.27 eV below r²SCAN's, and its conduction-band bottom 0.09 eV above r²SCAN's, whose gap is 1.17 eV with the supercell's settings. Unless it is said below, a deep level stays put while those edges move, so its depth changes by that edge's shift.", "The level (0/−1) isn't given: a further hole may well be held like the one before it, but this method can't show how deeply. It isn't known whether the defect can turn positive. At a charge of −1 the hole has a wide orbital made of the band's own states, so that hole's energy is counted from the valence-band top, and moves with it from r²SCAN to HSE06.", "At a charge of −2, it has 2 P at 2.19 Å and 2 As at 2.25 Å, where Si had 2 P at 2.27 Å and 2 As at 2.34 Å. At a charge of −1, with one unpaired electron, it has 2 P at 2.15 to 2.19 Å and 2 As at 2.23 to 2.30 Å, where Si had 2 P at 2.27 Å and 2 As at 2.34 Å.", "At a charge of 0 it or the atoms near it can rearrange, but the best such structure that was found misses being stable by 0.31 eV where it comes nearest: it has 2 As at 2.15 Å and 2 P at 2.15 Å, where Si had 2 P at 2.27 Å and 2 As at 2.34 Å, and lies 0.3 Å off the site, and two P have formed a bond of 2.51 Å.", "These energies put the crystal 8 meV per atom above its competing phases of other formulas, which is within the functional's error, so it is taken as level with them, which narrows the chemical potentials' range or fixes them.", "The following capture's numbers are only for information, and aren't settled, since a carrier has a wide orbital, which so small a cell confines. At a charge of −1 the defect can capture an electron from the conduction-band bottom, which frees 0.89 eV. The atoms then move, by 0.6 amu^½ Å in mass-weighted distance, and give 0.08 eV to phonons, so the emission peaks at 0.81 eV. They relax too little within the cell for the phonons' energy to be told from noise, but by a classical estimate the band is 0.15 eV wide at half its height at 300 K. As it came, that energy is 58 meV, for a Huang–Rhys factor of 1.4, which is only for information. The two states' parabolas cross 2.1 eV up, which is the classical barrier to capture without light. Any error in HSE06's gap passes into these energies.", "These further numbers aren't settled. By r²SCAN's own states, at 0, −1 and −2, (0/−1) lies 0.24 eV inside the valence band. A carrier in a wide orbital is counted from its band edge there, and moves with it from r²SCAN to HSE06. The energy of so spread a hole depends on the cell. At its one k-point, the perfect crystal's highest filled level lies 0.13 eV below the valence-band top.", "These numbers aren't settled, and are only for information. With the Fermi level at the valence-band top, the formation energy came out at 1.72 eV or less at a charge of 0. A bound isn't a run's energy, but that of the next charge with a weakly bound carrier added.", "With the Fermi level less than 0.32 eV below the conduction-band bottom its energy is below zero, so it would form until it had pushed the Fermi level back.", "Another form of this crystal is 5 meV per atom lower, so this one may be unstable to a distortion that this supercell can't hold."], "on_the_method": {"known_error": "This sort of defect wasn't checked systematically, but donors' levels deeper than 0.1 eV were 0.4 eV from measured ones on average, and anion vacancies' 0.6 eV; formation energies were 0.5 eV off for Schottky and Frenkel pairs, nearly all in halides, and a like calculation of neutral oxygen vacancies was 0.8 eV off."}}, "run_times": {"this_property": ["Our DFT code, r²SCAN single point (8 atoms, 72 k-points): 6 s on 4 vCPUs (AMD EPYC).", "Our DFT code, HSE06 single point with band energies, 2 runs (8 atoms, 5×5×5 k-mesh): 47 s (bands at 2 k-points) and 49 s (bands at 1 k-point) on 16 vCPUs (AMD EPYC).", "Our DFT code, r²SCAN single point with band energies (8 atoms, 128 k-points, bands at 4 k-points): 9 s on 4 vCPUs (AMD EPYC).", "Our DFT code, r²SCAN DFPT Γ-point phonons, permittivity and Born charges with their ground state (8 atoms, 144 k-points, 9×9×9 k-mesh for the density and further k-points of its own for the field's response): 36 s on 16 vCPUs (AMD EPYC).", "pydefect, finite-size charge corrections, 10 runs: 2 s each on 4 vCPUs (AMD EPYC), summing to 20 s.", "Its runs, timed or not, include those on the perfect crystal, and any on an element, but not those behind its hull of competing phases."]}}